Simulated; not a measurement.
{"formula": "NdSF", "space_group": "P4/nmm", "property": "point defect", "of": {"defect": "Mg on Nd's site"}, "method": {"name": "r²SCAN supercell at one k-point, searched from several starting structures in PBEsol, corrected for its size, and set against HSE06's band edges", "program": "VASP 6.6.1, with our DFT code for the band edges and the permittivity, and pydefect 0.10.1 for the correction", "known_error": "Twenty-four acceptors' levels were 0.26 eV from measured ones on average, and mostly too deep, and localised holes were up to 0.8 eV too deep; formation energies were 0.5 eV off for Schottky and Frenkel pairs, nearly all in halides, and a like calculation of neutral oxygen vacancies was 0.8 eV off."}, "notes": ["Charges from +1 to −1 were calculated, in a supercell of 48 atoms whose images lie 10.5 Å apart. There, at one mean-value k-point, away from Γ, VASP relaxed eight defect structures with PBEsol, and then, with r²SCAN, the best at each charge that the defect held. A relaxation stops, often at its first step in the second functional, once it is predicted to gain under 4 meV more in the first or 8 meV in the second, and that gain is counted. One that runs out of steps may have up to 50 meV left. The size correction (after Kumagai and Oba) uses a static permittivity of 13.6 to 15.6 by axis.", "Aligned by the mean electrostatic potential, HSE06's valence-band top lies 0.38 eV below r²SCAN's, and its conduction-band bottom 0.12 eV above r²SCAN's, whose gap is 1.66 eV with the supercell's settings. The 4f electrons of Nd are held in the core, so any band edge, level or trapping that they would bring is left out. Unless it is said below, a deep level stays put while those edges move, so its depth changes by that edge's shift.", "F₂ is taken as no richer than at 1000 K and 1 bar, and all else is at 0 K.", "Only the nearest neighbours are listed, so longer bonds may be left out.", "The remaining notes are on the crystal's structure and ground state.", "Nd is calculated as trivalent, with its 4f electrons held in the core, so their moment and levels are left out. Its PAW file is pslibrary's, regenerated with an added f projector that was set by agreement with VASP.", "The gap in r²SCAN is typically 20 to 30% too narrow, by our tests."], "structure": {"origin_choice": 2, "cell": {"a": 3.946, "c": 6.935}, "sites": [["Nd", "2c", 0.25, 0.25, 0.2281], ["S", "2c", 0.25, 0.25, 0.6487], ["F", "2a", 0.75, 0.25, 0]], "relaxed_in": "r²SCAN", "starting_structure": "a measured one from the Crystallography Open Database"}, "values": {"host_band_gap_eV": 2.16, "stable_charges": [0, -1], "further_charges_may_be_stable": true, "transition_levels": [{"charges": "0/-1", "above_valence_band_eV": 0.42, "below_conduction_band_eV": 1.74, "kind": "hole localised at the defect"}], "formation_energy_with_fermi_level_at_valence_band_top_eV": {"0": 2.32, "-1": 2.74}, "formation_energy_with_fermi_level_in_mid_gap_eV": 1.66, "growth_for_these_energies": {"favours_the_defect": "most", "chemical_potentials_from_elements_at_0_K_eV": {"Mg": -3.4, "Nd": -5.99}, "in_equilibrium_with": ["solid MgF₂ from the Materials Project", "solid NdS₂ from the Materials Project"]}, "unpaired_electrons_outside_4f_shells": {"0": 1, "-1": 0}, "capture_of_a_carrier": {"charge_before": 0, "captures": "electron", "zero_phonon_line_eV": 1.74, "relaxation_energy_eV": 0.74, "mean_phonon_energy_meV": 28, "huang_rhys_factor": 26.7, "classical_barrier_to_nonradiative_capture_eV": 0.33, "emission_peak_if_radiative_eV": 0.99, "emission_width_at_300_K_eV": 0.48}}, "ground_state": {"method": "r²SCAN", "program": "our DFT code", "energy_above_hull_meV_per_atom": 0, "magnetic_order_without_4f_moments": "none"}, "notes_on_the_results": {"notes": ["At the level (0/−1) the hole is localised on a pair of S that were 3.45 Å apart. Its energy is taken from the orbital that it empties, in the distorted cell with that orbital filled, since r²SCAN would spread it out, and moves with the valence-band top from r²SCAN to HSE06. It isn't known whether the defect can turn positive, since no starting structure put a second hole into the first one's distortion.", "At a charge of −1, it has 5 S at 2.40 to 2.72 Å, where Nd had 4 F at 2.53 Å and 5 S at 2.92 Å (of which 4 F are now 3.14 to 3.17 Å away), and lies 0.7 Å off the site. At a charge of 0 the defect has the localised hole. It is shared by two S, which close from 3.45 to 3.05 Å and hold 35% and 32% of its orbital.", "At a charge of 0 the defect can capture an electron from the conduction-band bottom, which frees 1.74 eV. The atoms then move, by 3.1 amu^½ Å in mass-weighted distance, and give 0.74 eV to phonons, so the emission peaks at 0.99 eV. Of that relaxation, 0.24 eV is the correction for the cell's size, mostly for the ions' polarisation beyond it. The motion and its forces are only those within the cell. By the forces that set off that motion, the phonons' mean energy is 28 meV, and so the Huang–Rhys factor is 27. That makes the band 0.34 eV wide at half its height in the cold, and 0.48 eV at 300 K. The two states' parabolas cross 0.33 eV up, which is the classical barrier to capture without light. Any error in HSE06's gap passes into these energies. Stiff modes rule the phonons' mean energy, so the Huang–Rhys factor is a lower bound. In our tests in GaN, this method's emission peaks were 0.15 to 0.9 eV too low."]}, "run_times": {"this_property": ["Our DFT code, r²SCAN single point (6 atoms, 96 k-points): 5 s on 4 vCPUs (Intel Xeon).", "Our DFT code, HSE06 single point with band energies (6 atoms, 108 k-points, bands at 2 k-points): 45 s on 16 vCPUs (Intel Xeon).", "Our DFT code, r²SCAN single point with band energies (6 atoms, 216 k-points, bands at 4 k-points): 6 s on 4 vCPUs (Intel Xeon).", "Our DFT code, r²SCAN DFPT Γ-point phonons, permittivity and Born charges with their ground state (6 atoms, 128 k-points, 128-point k-mesh for the field's response in a reduced basis, 1,008-point k-mesh for the sum of the electric susceptibility): 4.0 min on 4 vCPUs (Intel Xeon).", "pydefect, finite-size charge corrections, 15 runs: 1 to 4 s each on 4 vCPUs (AMD EPYC), summing to 34 s.", "Its runs, timed or not, include those on the perfect crystal, and any on an element, but not those behind its hull of competing phases."]}}